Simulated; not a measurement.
{"formula": "RbKCdH4", "space_group": "Cmcm", "property": "band gap", "method": {"name": "HSE06, without phonons or spin–orbit coupling, but for the values that name the coupling", "program": "dft", "known_error": "In our tests on crystals other than halides to which it gave 4 to 6 eV, HSE06 missed 14 measured band gaps by 0.4 eV on average, nearly always too narrow, and 28 edges of absorption by as much, either way."}, "notes": ["Coordinates of k are in the reciprocal axes of the conventional cell."], "structure": {"cell": {"a": 6.268, "b": 10.743, "c": 8.481}, "sites": [["Rb", "4c", 0, 0.3118, 0.25], ["K", "4a", 0, 0, 0], ["Cd", "4c", 0, 0.6549, 0.25], ["H", "8f", 0, 0.2444, 0.578], ["H", "8g", 0.2379, 0.5545, 0.25]], "relaxed_in": "r²SCAN", "starting_structure": "a calculated one from the Alexandria database"}, "values": {"band_gap_eV": 4.01, "gap_type": "indirect", "valence_top_at": "Γ", "conduction_bottom_at": "zone-boundary point k = (0, 1, 0)", "least_direct_gap_eV": 4.2, "least_direct_gap_at": "zone-boundary point k = (0, 1, 0)", "band_gap_with_spin_orbit_eV": 4.01}, "ground_state": {"method": "r²SCAN", "program": "dft", "energy_above_hull_meV_per_atom": 17, "band_gap_eV": 3.43, "magnetic_order": "none"}, "notes_on_the_results": {"notes": ["Spin–orbit coupling doesn't change the gap in r²SCAN on this structure, and so is taken not to change HSE06's."]}, "run_times": {"this_property": ["HSE06 single point with band energies (14 atoms, 3×3×3 k-mesh, bands at 1 k-point): 8 s on 16 vCPUs (Intel Xeon).", "r²SCAN+SOC single point with band energies (14 atoms, 45 k-points, with a search for the band edges over many further k-points): 17 s on 16 vCPUs (Intel Xeon).", "Together these used 6.7 vCPU-minutes.", "Of these, the runs added for a study of the band edges with spin–orbit coupling (methods run: r²SCAN+SOC) used 4.5 vCPU-minutes.", "A calculation may also rest on runs that weren't added for it."]}}